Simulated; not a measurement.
{"formula": "CuSbS3", "space_group": "R-3", "property": "point defect", "of": {"defect": "Sb vacancy"}, "method": {"name": "r²SCAN+rVV10 supercell at one k-point, searched from several starting structures in PBEsol, corrected for its size, and set against HSE06's band edges", "program": "VASP 6.6.1, with our DFT code for the band edges and the permittivity, and pydefect 0.10.1 for the correction"}, "notes": ["The remaining notes are on the crystal's structure and ground state.", "r²SCAN+rVV10 puts Cu's and Ag's filled d levels too high, so such a compound's gap is typically 0.6 to 1.1 eV too narrow, and can close."], "caution": "Some of these results are doubtful; see the notes after them.", "values": {"host_band_gap_eV": 0.87, "stable_charges": [1, -1], "further_charges_may_be_stable": true, "transition_levels": [{"charges": "+1/-1", "above_valence_band_eV": 0.73, "below_conduction_band_eV": 0.14}], "formation_energy_with_fermi_level_at_valence_band_top_eV": {"+1": 2.05, "-1": 3.51, "-2": 5.0}, "formation_energy_with_fermi_level_in_mid_gap_eV": 2.48, "growth_for_these_energies": {"favours_the_defect": "most", "chemical_potentials_from_elements_at_0_K_eV": {"Sb": -0.76}, "in_equilibrium_with": ["the phases into which the crystal would decompose, in its place", "solid CuS₂ from the Materials Project", "solid Sb₂S₃ from the Materials Project", "solid Cu₉Sb₄S₁₂ (structure by analogy)"]}}, "structure": {"cell": {"a": 6.282, "c": 18.16}, "sites": [["Cu", "6c", 0, 0, 0.0752], ["Sb", "6c", 0, 0, 0.3345], ["S", "18f", 0.0033, 0.3522, 0.9168]], "relaxed_in": "r²SCAN+rVV10", "starting_structure": "a calculated one from the Alexandria database"}, "ground_state": {"method": "r²SCAN+rVV10", "program": "our DFT code", "energy_above_hull_meV_per_atom": 38, "magnetic_order": "none"}, "notes_on_the_results": {"notes": ["Charges from +1 to −5 were calculated, in a supercell of 60 atoms whose images lie 11.3 Å apart. There, at one mean-value k-point, away from Γ, VASP relaxed 57 defect structures with PBEsol, and then, with r²SCAN+rVV10, the best at each charge that the defect held. A relaxation stops, often at its first step in the second functional, once it is predicted to gain under 4 meV more in the first or 8 meV in the second, and that gain is counted. One that runs out of steps may have up to 50 meV left. The size correction (after Kumagai and Oba) uses a static permittivity of 7.3 to 18.4 by axis, from our DFT code's perturbation theory with r²SCAN. That functional gives this crystal a direct gap of only 0.34 eV, so the permittivity is a rough one, from a coarse k-mesh that avoids the points of high symmetry.", "Aligned by the mean electrostatic potential, HSE06's valence-band top lies 0.46 eV below r²SCAN+rVV10's, and its conduction-band bottom 0.11 eV above r²SCAN+rVV10's, whose gap is 0.30 eV with the supercell's settings. These values leave out spin–orbit coupling, which narrows the ground state's gap by 0.02 eV. Unless it is said below, a deep level stays put while those edges move, so its depth changes by that edge's shift.", "The level (+1/−1) is where those two charges cross, but the charge 0 may be stable between them, since not every starting structure settled in the search for a distortion that traps its electron. The charge of −1 may not be stable at all, since the state at a charge of 0 may lie lower.", "At a charge of −1, one S atom nearby moves 3.0 Å, into the empty site, and then has 3 S at 2.11 to 2.41 Å. At a charge of +1, one S atom nearby moves 2.7 Å, into the empty site, and then has 4 S at 2.14 to 2.60 Å.", "These energies put the crystal 38 meV per atom above its competing phases of other formulas, so it is taken as level with them, which narrows the chemical potentials' range or fixes them.", "At a charge of −3 or above, the vacancy's holes can bond the anions around it in many ways. So further starting structures brought those anions together, or moved one towards the empty site. The most promising new structures, if any, were also relaxed in r²SCAN+rVV10, and count where it finds them clearly lower. A still lower one isn't ruled out. Not every starting structure settled in the search for a distortion that traps an electron at a charge of +1, so a lower state at a charge of 0 may have been missed.", "These further numbers aren't settled. By r²SCAN+rVV10's own states, at +1, 0, −1, −2, −3, −4 and −5, (+1/0) lies 0.08 eV inside the conduction band.", "With the Fermi level at the conduction-band bottom, Cu on Sb's site and a distant vacancy of Cu together cost 0.6 eV less, so there this vacancy may turn into such a pair.", "With the Fermi level at the valence-band top, the formation energy is 6.62 eV at a charge of −3, 9.54 eV at −4 and 11.40 eV at −5. By these runs those charges are never stable, and in a larger cell the defect may not keep them.", "At a charge of −1 and +1 it has in effect become S on Sb's site beside a vacancy of S. No barrier to that change was calculated, so a plain vacancy may persist, with other levels. Only the nearest neighbours are listed, so longer bonds may be left out."], "on_the_method": {"known_error": "This sort of defect wasn't checked systematically, but donors' levels deeper than 0.1 eV were 0.4 eV from measured ones on average, and anion vacancies' 0.6 eV; formation energies were 0.5 eV off for Schottky and Frenkel pairs, nearly all in halides, and a like calculation of neutral oxygen vacancies was 0.8 eV off."}}, "run_times": {"this_property": ["Our DFT code, r²SCAN single point, 2 runs (10 atoms): 8 s (4×4×4 k-mesh) and 12 s (200 k-points) on 4 vCPUs (AMD EPYC).", "Our DFT code, r²SCAN single point with band energies (10 atoms, 100 k-points, bands at 112 k-points): 9 s on 16 vCPUs (AMD EPYC).", "Our DFT code, r²SCAN single point with band energies (10 atoms, 100 k-points, bands at 13 k-points): 15 s on 4 vCPUs (AMD EPYC).", "Our DFT code, HSE06 single point with band energies (10 atoms, 81 k-points, bands at 2 k-points): 77 s on 16 vCPUs (AMD EPYC).", "Our DFT code, HSE06 single point (10 atoms, 81 k-points): 57 s on 16 vCPUs (AMD EPYC).", "Our DFT code, r²SCAN single point with band energies (10 atoms, 98 k-points, bands at 4 k-points): 6 s on 4 vCPUs (AMD EPYC).", "Our DFT code, r²SCAN DFPT permittivity and Born charges with their ground state (10 atoms, 50 k-points): 2.4 min on 16 vCPUs (AMD EPYC).", "Our DFT code, r²SCAN DFPT Γ-point phonons with their ground state (10 atoms, 50 k-points): 8.3 min on 16 vCPUs (AMD EPYC).", "pydefect, finite-size charge corrections, 63 runs: 2 to 4 s each on 4 vCPUs, summing to 2.7 min.", "Its runs, timed or not, include those on the perfect crystal, and any on an element, but not those behind its hull of competing phases."]}}